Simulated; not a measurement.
{"formula": "Ag2NiCr2Se6", "space_group": "C2/m", "property": "relaxed structure and formation energy", "method": {"name": "r²SCAN", "program": "dft", "known_error": "On magnetic metals in our tests, it missed measured formation enthalpies by 0.08 eV per atom and volumes by 2% on average. Its competing phases and elements may have used any of our builds. Put on one zero, their energies agreed within 0.13 meV per atom in nine of ten, but about one magnetic run in fifty ended in another state."}, "notes": ["The hull is built from a list of measured and predicted phases of these elements, in the same method. Most of those were relaxed by a learned potential and then loosely by DFT, which in a few left the potential's cell as it was.", "In our tests the cohesive energies of 22 transition metals missed by 0.4 eV per atom on average, and a compound carries its elements' errors in proportion.", "A label such as Se1 counts that element's sites, in the structure's order.", "Our list of phases has no other structure of this formula, so none was compared.", "r²SCAN can give a metal moments that are too large, or that the real one lacks, and can choose the wrong order."], "caution": "Some of these results are doubtful; see the notes after them.", "values": {"formation_energy_eV_per_atom": -0.467, "energy_above_hull_meV_per_atom": 47, "cohesive_energy_eV_per_atom": 3.42, "band_gap_eV": 0.0, "states_at_fermi_level_per_eV_per_atom": 0.14, "unenhanced_sommerfeld_coefficient_mJ_per_K2_per_mol_of_atoms": 0.32, "density_g_per_cm3": 6.27, "volume_Å3_per_atom": 20.51, "magnetic_order": "antiferromagnetic", "kind_of_order_is_decided_in_this_method": true, "net_moment_μB_per_formula_unit": 0.0, "dimensions_of_bonding": 3, "is_polar": false, "nearest_neighbours_Å": {"Ni–Se": 2.4, "Cr–Se": 2.52, "Ag–Se": 2.77}, "neighbours": {"Ag": "6 Se (2 at 2.77, 2 at 2.87 and 2 at 2.88 Å) [AgSe₆ octahedron, angles 76 to 103°]", "Ni": "6 Se (2 at 2.40 and 4 at 2.44 Å) [NiSe₆ octahedron]", "Cr": "6 Se (2 at 2.52 and 4 at 2.55 Å) [CrSe₆ octahedron, angles 83 to 95°]", "Se1": "1 Ni at 2.40 Å, 2 Cr at 2.55 Å and 2 Ag at 2.87 Å", "Se2": "1 Ni at 2.44 Å, 2 Cr at 2.52 and 2.55 Å and 2 Ag at 2.77 and 2.88 Å"}, "shortest_distances_of_other_pairs_Å": {"Ag–Ag": 3.57, "Cr–Cr": 3.59, "Ni–Cr": 3.61, "Ag–Cr": 3.86, "Ag–Ni": 3.92}, "lowest_mixture_of_other_formulas": [{"formula": "AgCr2Se4", "space_group": "Fd-3m", "share_of_atoms": 0.636, "formation_energy_eV_per_atom": -0.652, "structure_is_by_analogy": true}, {"formula": "Ni3Se4", "space_group": "Fd-3m", "share_of_atoms": 0.159, "formation_energy_eV_per_atom": -0.368, "structure_is_from": "the Materials Project"}, {"formula": "Ag2Se", "space_group": "P2_12_12_1", "share_of_atoms": 0.136, "formation_energy_eV_per_atom": -0.132, "structure_is_from": "the Materials Project"}, {"formula": "NiSe2", "space_group": "Pa-3", "share_of_atoms": 0.068, "formation_energy_eV_per_atom": -0.325, "structure_is_from": "the Materials Project"}], "energy_above_that_mixture_meV_per_atom": 47}, "structure": {"cell": {"a": 6.316, "b": 10.819, "c": 6.885, "beta": 106.41}, "sites": [["Ag", "4g", 0, 0.173, 0], ["Ni", "2c", 0, 0, 0.5], ["Cr", "4h", 0, 0.3341, 0.5], ["Se", "4i", 0.248, 0, 0.2923], ["Se", "8j", 0.2237, 0.1617, 0.7071]], "relaxed_in": "r²SCAN", "before_relaxation": {"source": "a calculated one from the Alexandria database", "space_group": "C2/m", "cell": {"a": 6.308, "b": 10.925, "c": 7.078, "beta": 97.31}, "sites": [["Ag", "4g", 0, 0.1391, 0], ["Ni", "2c", 0, 0, 0.5], ["Cr", "4h", 0, 0.335, 0.5], ["Se", "4i", 0.2885, 0, 0.3054], ["Se", "8j", 0.1846, 0.1621, 0.6909]]}}, "notes_on_the_results": {"notes": ["DFT reaches this structure both by itself and after a learned potential has taken the relaxation's first steps. No distortion of lower symmetry was looked for, except any that an order of spins or orbitals brings, so the crystal may be unstable against one.", "The states at the Fermi level are averaged over about 0.1 eV. Its bands overlap so little that this average may be what gives it most of them, so they and the Sommerfeld coefficient are only rough.", "Through its 6 Se, Ag shares edges with 3 Ag, 2 Ni and 4 Cr, and corners with 2 Ni and 4 Cr. Through its 6 Se, Ni shares edges with 4 Ag and 6 Cr, and corners with 4 Ag. Through its 6 Se, Cr shares edges with 4 Ag, 3 Ni and 3 Cr, and corners with 4 Ag.", "The formation energy is relative to fcc Ag, ferromagnetic fcc Ni, antiferromagnetic bcc Cr and trigonal Se.", "It has no gap, as the valence and conduction bands overlap, by at least 0.13 eV.", "Its bands, in r²SCAN, touch or overlap only slightly, and that functional can close a real gap."]}, "run_times": {"relaxation_and_ground_state": ["The learned potential PET-OMat, first guess at the structure, which DFT may not use (11 atoms): 15 s on 4 vCPUs (AMD EPYC).", "r²SCAN single point, 3 runs (11 atoms): from 17 s (45 k-points, spin-polarised) to 21 s (192 k-points, light settings) on 4 vCPUs (AMD EPYC), summing to 56 s.", "r²SCAN single point, 27 runs (spin-polarised): from 12 s (11 atoms, 192 k-points, light settings) to 6.7 min (22 atoms, 120 k-points, light settings) on 16 vCPUs (AMD EPYC), summing to 24 min.", "r²SCAN relaxation, 8 runs (spin-polarised): from 11 s (11 atoms, 80 k-points, 2 steps) to 2.1 min (22 atoms, 90 k-points, 6 steps) on 16 vCPUs (AMD EPYC), summing to 7.2 min.", "r²SCAN single point with band energies, 3 runs (22 atoms, 224 k-points, spin-polarised): from 70 s (bands at 20 k-points) to 2.1 min (bands at 177 k-points) on 16 vCPUs (AMD EPYC), summing to 4.6 min.", "Together these used 9.6 vCPU-hours."]}}